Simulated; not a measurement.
{"formula": "CaLaMn2O6", "space_group": "Pmn2_1", "property": "orbital make-up of the electronic states", "method": {"name": "r²SCAN+U (U = 1.7 eV on Mn), with Löwdin's projections of the states", "program": "our DFT code", "known_error": "In our tests on eleven compounds of Cr to Ni, VASP's U, which acts on other orbitals than our DFT code's, gave the d states 1 to 9 points more of the valence edge, in one made the lowest empty state another band's, and moved the d states' centre up by up to 0.4 eV and the anion's p down by up to 0.6 in the five where those were compared, while another choice of orbitals often changes a share by 10 to 60% of itself."}, "notes": ["Our DFT code projects the states on free atoms' orbitals, made orthogonal by Löwdin's method, and our own script averages over energy, so counts and shares are approximate.", "A shell's centre is the mean energy of the middle 80% of its filled states, over all its element's atoms, and its marks are the means around their 10% and 90% points. Its count includes its share of the bonds, so a formally empty shell has one too.", "What a shell has below the lowest energy that is counted, as in the 2s bands of N, O and F, is left out, so its count can be short.", "Energies are from the Fermi level, and states are counted down to −12 eV. A shell may have gaps between its marks, so its centre is a mean and needn't be a level. Weight in a distant band can pull a mark far out, and the centre too.", "The U lowers the filled states of the shell that it acts on and raises the empty ones, so these figures depend on its size.", "Densities of states are of both spins, and are converged to about 5%, except beside narrow peaks and in dips. Those at the Fermi level are averaged over about 0.1 eV, so beside a steep edge they take in its tail.", "The rest of the states lies in shells that aren't named, such as most elements' outer s, or in no orbital, as between the atoms. Most metals' empty p shells aren't projected on, so their neighbours' counts and shares take in part of that weight.", "The empty d shell of Ca is projected on for the shares, and not for the counts.", "The d shells of Ca and La are wide enough to take in part of the neighbours' states, so their weight in the filled states and at the Fermi level can be too high.", "The f shell of La is empty in the free atom, so its count is mixed in from other states, and its weight in the filled states and at the Fermi level depends much on the projection.", "The remaining notes are on the crystal's structure and ground state.", "r²SCAN+U can choose the wrong magnetic order, or give one to a crystal that really has none."], "caution": "The crystal's structure or ground state is in some doubt; see the notes after the results.", "structure": {"cell": {"a": 7.64, "b": 5.427, "c": 5.423}, "sites": [["Ca", "2a", 0, 0.216, 0], ["La", "2a", 0, 0.729, 0.4889], ["Mn", "4b", 0.2495, 0.2507, 0.4926], ["O", "2a", 0, 0.2586, 0.563], ["O", "2a", 0, 0.7632, 0.9339], ["O", "4b", 0.2131, 0.4682, 0.211], ["O", "4b", 0.2188, 0.9743, 0.2678]], "relaxed_in": "r²SCAN+U (U = 1.7 eV on Mn)", "starting_structure": "a calculated one from the Alexandria database"}, "values": {"filled_shells": {"La 5d": {"electrons_per_atom": 1.2, "centre_eV": -4.07, "lower_mark_eV": -6.1, "upper_mark_eV": -2.1}, "La 4f": {"electrons_per_atom": 0.2, "centre_eV": -3.04, "lower_mark_eV": -5.5, "upper_mark_eV": -1.8}, "Mn 3d": {"electrons_per_atom": 4.8, "centre_eV": -4.57, "lower_mark_eV": -6.4, "upper_mark_eV": -1.6}, "O 2p": {"electrons_per_atom": 5.0, "centre_eV": -3.62, "lower_mark_eV": -6.1, "upper_mark_eV": -1.8}}, "states_at_the_fermi_level_per_eV_per_atom": 0.13, "mean_states_per_eV_per_atom_in_ranges_from_the_fermi_level": {"−1.5 to 0 eV": 0.069, "−0.3 to 0 eV": 0.14, "0 to 0.3 eV": 0.11, "0 to 1.5 eV": 0.099}, "shares_at_the_fermi_level_percent": {"Mn 3d": 54, "O 2p": 36, "La 5d": 1, "the rest": 9}, "states_at_the_fermi_level_per_eV_per_atom_of_its_element": {"Ca 3d": 0.006, "La 5d": 0.007, "La 4f": 0.003, "Mn 3d": 0.36, "O 2p": 0.079}}, "ground_state": {"method": "r²SCAN+U", "program": "our DFT code", "energy_above_hull_meV_per_atom": 0, "magnetic_order": "ferromagnetic"}, "notes_on_the_results": {"notes": ["Within 1.5 eV of the Fermi level the density of states, per eV and atom and averaged over about 0.1 eV, is highest (0.27) at the lower end of that range. Unaveraged, it is under 0.002, as in a gap or a very light band, from about −1.43 to −0.98 eV.", "The remaining notes are on the crystal's structure and ground state.", "The electrons with a U may settle in several states, and this is the lowest that a search found in this cell.", "The crystal comes out as a metal with its U, which suits insulators: a U favours moments, and an order of charges or orbitals that would open a gap can be missed."]}, "run_times": {"this_property": ["Our DFT code, r²SCAN+U single point with density of states, 2 runs (20 atoms, 245 k-points, 1,296-point k-mesh for the density of states, spin-polarised): 2.8 to 2.9 min each on 16 vCPUs (AMD EPYC).", "Of these, the runs added for the analysis of the shells (methods run: r²SCAN+U) used 45 vCPU-minutes.", "Of these, the runs added for the analysis of the Fermi level (methods run: r²SCAN+U) used 46 vCPU-minutes.", "A calculation may also rest on runs that weren't added for it."]}}